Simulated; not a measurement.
{"formula": "Sr2CaAu4Al3", "space_group": "P-4m2", "property": "Mössbauer parameters", "of": {"nucleus": "197Au"}, "method": {"name": "r²SCAN", "program": "dft", "known_error": "Those of linear gold(I) were 11 to 38% too small, and those of square-planar gold(III) up to 1.9 mm/s off, most of all where the measured one is near zero."}, "notes": ["Spin–orbit coupling is left out, which can move the gradients at and beside Au. In our tests it moved some heavy elements' by next to nothing, and Bi's in Bi₂Se₃ by over half.", "The line was fitted to shifts from −1.47 to +2.45 mm/s, so one outside that range may be further off."], "values": {"sites": {"Au1": {"isomer_shift_mm_per_s": null, "quadrupole_splitting_mm_per_s": 1.17, "Vzz_1e21_V_per_m2": 11.0, "asymmetry": 0, "Vzz_axis": "along c"}, "Au2": {"isomer_shift_mm_per_s": null, "quadrupole_splitting_mm_per_s": 0.73, "Vzz_1e21_V_per_m2": 6.88, "asymmetry": 0, "Vzz_axis": "along c"}, "Au3": {"isomer_shift_mm_per_s": null, "quadrupole_splitting_mm_per_s": 3.67, "Vzz_1e21_V_per_m2": 34.6, "asymmetry": 0.05, "Vzz_axis": "at right angles to c"}}}, "structure": {"cell": {"a": 4.617, "c": 10.898}, "sites": [["Sr", "2g", 0, 0.5, 0.2703], ["Ca", "1a", 0, 0, 0], ["Au", "1c", 0.5, 0.5, 0.5], ["Au", "1d", 0, 0, 0.5], ["Au", "2g", 0, 0.5, 0.8452], ["Al", "1b", 0.5, 0.5, 0], ["Al", "2g", 0, 0.5, 0.6119]], "relaxed_in": "r²SCAN", "starting_structure": "a calculated one from the Alexandria database"}, "ground_state": {"method": "r²SCAN", "program": "dft", "energy_above_hull_meV_per_atom": 71, "magnetic_order": "none"}, "notes_on_the_results": {"notes": ["The parameters are for atoms at rest. Velocities are for the γ ray of 77.3 keV. The splitting has the sign of eQVzz, for the ground level's tabulated quadrupole moment Q of +547 mb (Stone, IAEA, INDC(NDS)-0833, 2021). A site's number counts its element's sites in the structure's order.", "At Au1 the isomer shift comes out as +5.01 mm/s.", "At Au2 the isomer shift comes out as +4.80 mm/s.", "At Au3 the isomer shift comes out as +6.08 mm/s.", "By Löwdin's projections in the DFT code, Au1's d orbitals hold 9.62 electrons, and dxy + dx²−y² − (dxz + dyz)/2 − dz² is −0.01, with z along the axis of Vzz; Au2's d orbitals hold 9.62 electrons, and dxy + dx²−y² − (dxz + dyz)/2 − dz² is −0.01, with z along the axis of Vzz; Au3's d orbitals hold 9.61 electrons, and dxy + dx²−y² − (dxz + dyz)/2 − dz² is −0.02, with z along the axis of Vzz. These counts move charge from anions to cations, so they compare only between sites with like neighbours, and to about 0.03 electron. A positive imbalance makes Vzz more positive, but uneven p orbitals, which aren't counted, often outweigh it.", "The isomer shift is against a source in Pt, from the density at the nucleus by a straight line that is fitted to the measured shifts of 12 sites. It misses those by nearly a fifth of their range, so the shift isn't given as a value."]}, "run_times": {"this_property": ["r²SCAN single point with electric field gradients (10 atoms, 1,620 k-points): 1.7 min on 4 vCPUs (Intel Xeon).", "r²SCAN single point with electric field gradients on a coarser k-mesh as a check (10 atoms, 784 k-points): 47 s on 4 vCPUs (Intel Xeon).", "r²SCAN single point (10 atoms, 384 k-points): 27 s on 4 vCPUs (AMD EPYC).", "Together these used 12 vCPU-minutes."]}}